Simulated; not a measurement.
{"material": "amorphous Zn₆₆In₃₄ oxide", "nominal_atomic_percent": {"In": 15.67, "O": 53.92, "Zn": 30.41}, "how_its_cells_were_made": "The learned potential PET-MAD-S 1.6 cooled 6 melts of about 102 atoms (starting temperature 2900 to 3100 K) at 64 to 69 K/ps, with its pressure corrected to DFT's, to 45% of their starting temperature, and then to 300 K in a few ps. VASP, in r²SCAN+rVV10 without spin, then relaxed each glass's atoms and volume at 0 K. Springs kept the hot anions from pairing. So fast a quench leaves more disorder than a real glass has, and the composition may really crystallise or unmix.", "cell": "Number 2 of 6. One cell's values scatter about the glass's.", "atoms_in_the_cell": {"In": 16, "O": 55, "Zn": 31}, "structure": {"method": "A learned potential's quench, last relaxed in r²SCAN+rVV10 by our DFT code.", "cubic_cell_side_angstrom": 10.875, "positions_angstrom": {"In": [[3.84, 8.48, 10.78], [3.36, 4.83, 0.64], [10.49, 1.89, 8.04], [7.59, 2.49, 9.36], [2.91, 8.25, 5.19], [2.56, 3.5, 8.71], [0.3, 10.26, 10.66], [9.63, 7.22, 1.08], [0.88, 6.95, 9.61], [2.43, 10.56, 2.97], [6.78, 4.58, 0.99], [7.46, 2.01, 3.57], [6.1, 8.71, 7.52], [4.83, 3.38, 6.72], [0.18, 5.36, 6.43], [9.14, 5.42, 3.57]], "O": [[0.66, 3.81, 7.91], [5.9, 7.89, 2.36], [10.18, 9.8, 5.56], [4.15, 4.07, 4.9], [3.06, 2.52, 10.54], [9.02, 8.38, 2.86], [6.56, 0.77, 10.12], [9.7, 2.6, 9.91], [2.69, 7.77, 9.13], [4.28, 7.99, 6.89], [5.26, 10.73, 6.96], [6.86, 10.2, 1.67], [9.99, 5.93, 10.16], [7.3, 4.49, 9.76], [8.94, 3.46, 4.17], [9.07, 4.95, 7.02], [6.56, 3.06, 5.46], [5.15, 5.49, 10.86], [8.24, 5.8, 1.74], [4.05, 9.8, 4.23], [1.98, 6.44, 6.38], [7.56, 2.63, 1.33], [7.29, 6.82, 8.05], [0.56, 8.29, 0.4], [7.22, 8.37, 5.67], [5.3, 4.63, 2.49], [10.84, 3.31, 1.41], [10.63, 7.89, 8.08], [5.64, 8.17, 9.8], [2.76, 1.36, 4.23], [8.44, 1.99, 7.5], [2.19, 9.85, 6.4], [9.33, 0.96, 2.93], [7.27, 5.97, 4.5], [3.06, 2.25, 7.02], [4.23, 4.85, 8.15], [0.12, 6.1, 2.43], [1.05, 4.19, 4.81], [8.42, 8.37, 10.63], [3.13, 6.94, 1.16], [3.87, 10.07, 1.38], [7.9, 9.74, 8.11], [0.03, 1.67, 6.04], [7.8, 0.57, 5.1], [3.66, 10.38, 9.51], [1.35, 8.85, 3.57], [2.62, 3.7, 2.23], [5.47, 1.53, 2.86], [5.81, 2.3, 8.15], [0.4, 0.02, 8.71], [9.35, 0.08, 0.37], [1.51, 0.47, 1.16], [9.94, 6.65, 5.12], [1.75, 4.99, 10.15], [3.18, 6.73, 3.81]], "Zn": [[3.08, 9.38, 8.0], [8.09, 6.59, 6.18], [8.49, 3.35, 6.06], [6.77, 1.17, 6.62], [4.03, 2.78, 3.33], [1.69, 2.41, 5.54], [3.39, 6.5, 7.74], [5.97, 4.64, 4.32], [5.05, 0.65, 8.78], [8.75, 10.17, 2.17], [1.68, 7.31, 2.39], [3.71, 0.28, 5.74], [8.35, 9.85, 6.1], [7.24, 7.84, 3.77], [10.74, 4.17, 10.51], [6.68, 8.39, 0.64], [2.68, 5.25, 4.89], [0.79, 4.28, 2.9], [9.9, 0.77, 4.75], [5.35, 9.87, 2.83], [9.45, 1.96, 1.14], [3.33, 0.65, 0.14], [8.83, 8.06, 8.72], [7.98, 10.3, 10.02], [6.24, 1.11, 1.12], [0.35, 9.62, 7.18], [8.69, 5.39, 8.83], [10.43, 8.36, 4.29], [4.63, 6.51, 2.56], [5.88, 5.96, 9.19], [1.62, 2.4, 1.1]]}}, "density": {"method": "The volume that VASP's r²SCAN+rVV10 gave after the learned potential's quench.", "known_error": "It was 4% from the measured density (root mean square) in 45 oxide glasses and dense films.", "g_per_cm3": 6.12}, "thermal_conductivity": {"method": "Calculated by the harmonic theory of Allen and Feldman, in r²SCAN+rVV10 without spin, by our plane-wave PAW DFT code. That relaxed the cell's atoms again at its volume, to 0.003 eV/Å, and found its force constants by perturbation theory, at 500 eV and Γ. They were interpolated to 4×4×4 wavevectors, with the long-ranged forces of the Born charges. A mode's diffusivity sums its couplings to the others by the heat flux, and we gave that sum's delta function a Gaussian's standard deviation of 0.9 meV, which is four spacings of the lower half of the modes. The modes have Bose–Einstein statistics, and the structure is frozen at every temperature. Anharmonicity, the long free paths of sound waves, any electrons' heat and a film's interfaces are left out.", "known_error": "It usually reads low, and it failed its check on films. For about 55 bulk oxide glasses at room temperature, it gave a median 0.8 of the measured value, and 0.65 to 1.1 for eight in ten. About a quarter of those were measured as diffusivities, which we multiplied by our own heat capacities. For 19 oxide and nitride films the median was 0.8 too, but that range was 0.5 to 1.6, and it predicted the changes between one laboratory's films no better than assuming none. In–Zn and In–Ga–Zn oxides read 0.45 to 0.75, and no oxide of Hf or Zr could be checked. Other temperatures are nearly unchecked, and the cold values can be much lower still, as Si₃N₄'s was at 100 K.", "at_300_k_w_per_m_k": 0.786, "along_x_y_and_z_at_300_k_w_per_m_k": [0.717, 0.798, 0.843], "by_temperature_w_per_m_k": {"100 K": 0.468, "150 K": 0.6, "200 K": 0.688, "250 K": 0.746, "300 K": 0.786, "400 K": 0.833, "500 K": 0.858, "600 K": 0.872}}, "dielectric_response": {"method": "Perturbation theory in r²SCAN+rVV10 by our DFT code, on a shifted 2×2×2 mesh, with the ions' part from the harmonic modes at Γ. One soft mode can dominate that part in a cell.", "known_error": "These weren't themselves checked against measurements. In 356 oxide cells both constants were a median 2% above those of a method in VASP, whose static constant erred by about 25% against measured oxides. That one was 1.6 to 1.8 times too high for five of nine films with much La or Zr, and only 0.4 to 0.6 of the four highest measured constants, those of Nb₂O₅, SrTa₂O₆, LaLuO₃ and a bismuth borate.", "electronic_dielectric_constant": 4.58, "static_dielectric_constant": 15.3, "mean_born_charges_e": {"In": 3.16, "O": -2.11, "Zn": 2.11}}, "run_times": ["r²SCAN+rVV10 relaxation, perturbation theory with a field and Allen–Feldman sums in our DFT code (102 atoms): 767 s on 16 vCPUs (AMD EPYC)."]}